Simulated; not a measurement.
{"formula": "Sc5Pd3", "space_group": "P6_3/mcm", "property": "optical response and colour of a metal", "method": {"name": "r²SCAN", "program": "dft", "known_error": "In our tests on 21 metals, its reflectance near 633 nm missed the measured one by 4 percentage points in the median, but by 19 to 28 in copper, TiN and AuAl₂, and in an earlier test by 38 in VN."}, "notes": ["The spectrum is that of independent particles, without local fields or spin–orbit coupling. The free electrons' damping isn't calculated, but taken as 0.1 eV. The transitions between bands are smeared by 0.1 eV, and their lifetimes, which would smooth peaks and dips, are left out.", "A reflectance is a flat surface's at normal incidence, and the colour is that of its mirror reflection in daylight. They and ε are means over polarisations. The film is free-standing and has that mean ε, and the sunlight is AM1.5G. The sphere is far smaller than the wavelength, and a value for a range is a mean over photon energy. The dip is the lowest clear local minimum from 390 to 750 nm, and its place is only rough.", "The lowest plasmon is taken as the first energy at which ε₁ rises through zero with an ε₂ under 2, or under 5 if that zero is sharp. The strongest peak of energy loss can lie far higher. Over 8 eV ε₁ often grazes zero, so the plasmon can be many eV wide, and another zero could have counted. Its energy hasn't been tested against measurement."], "values": {"unscreened_plasma_energy_of_free_electrons_eV": 2.42, "least_unscreened_plasma_energy_over_polarisations_eV": 2.18, "polarisation_of_plasmon_and_onset": "along c", "lowest_plasmon_eV": 10.34, "interband_onset_eV": null, "reflectance_percent": {"450 nm": 40, "550 nm": 52, "633 nm": 59, "650 nm": 59}, "permittivity_at_633_nm": {"ε1": -6.2, "ε2": 16}, "dip_in_reflectance": {"wavelength_nm": 390, "reflectance_percent": 35}, "interband_ε2": {"0.5 eV": 91, "0.75 eV": 55, "1 eV": 38, "1.25 eV": 29, "1.5 eV": 26, "2 eV": 15, "3 eV": 8.4, "5 eV": 7.2}, "plasmonic_quality_−ε1/ε2_at_633_nm": 0.39, "colour_CIELAB": {"L*": 78, "a*": 0, "b*": 12, "C*": 12}, "sunlight_absorbed_by_an_opaque_piece_percent": 42, "daylight_through_a_10_nm_film_percent": 33, "width_of_hyperbolic_range_eV": 0.0, "absorption_of_a_small_sphere_in_water_um2_per_um3": {"400 to 700 nm": 22, "700 to 1350 nm": 5.3}, "mean_interband_ε2_from_800_to_2500_nm": 45}, "structure": {"cell": {"a": 8.03, "c": 5.63}, "sites": [["Sc", "4d", "1/3", "2/3", 0], ["Sc", "6g", 0.2387, 0, 0.25], ["Pd", "6g", 0.5986, 0, 0.25]], "relaxed_in": "r²SCAN", "starting_structure": "a calculated one, made by putting other elements into a structure from the Materials Project or the Crystallography Open Database and relaxing it with the learned potential PET-OMat"}, "ground_state": {"method": "r²SCAN", "program": "dft", "energy_above_hull_meV_per_atom": 35, "magnetic_order": "none"}, "notes_on_the_results": {"notes": ["The free electrons' plasma energy is 2.42 eV (2.2 across c and 2.8 along c). The plasmon is given for light polarised along c, where the crystal conducts best. That polarisation's ε₁ first rises through zero at 0.83 eV, but with an ε₂ of 30 that is too damped to count as a plasmon. The lowest zero that is sharp, or has little loss, is the plasmon at 10.34 eV.", "Up to 8 eV, the mean ε₂ of the transitions between bands has a local peak of 13 at 3.8 eV. For light polarised along c, the ε₂ of the transitions between bands is already over 1 at 0.3 eV, the lowest energy that is looked at, so no onset is given. A clear window, in which it stays under 1 just above the plasmon, is looked for only where the plasmon lies under 5 eV.", "At 633 nm, depending on the polarisation, it reflects 58% across c and 61% along c, a contrast of 4 points by the unrounded values.", "Between 0.5 and 5 eV, a small sphere of it in water absorbs with its most prominent peak at 2.64 eV, where its cross-section for each volume is 30 μm² per μm³ and ε is −0.54 + 7.8i for the polarisation that absorbs most. By 5 eV that cross-section has risen further, to 74. The sphere's plasmon needs ε₁ near −3.5 and a small ε₂.", "From 3.47 eV to 4.16 eV, ε₁ is negative for one polarisation and positive for another, and that is the widest of several such stretches. But to count as hyperbolic it has to be larger in size than ε₂ in both, and no such range is 0.05 eV wide. Within that stretch it comes nearest at 3.82 eV, where ε is 2.3 + 14i across c and −1.8 + 11i along c."]}, "run_times": {"this_property": ["r²SCAN single point with independent-particle optics (16 atoms, 288 k-points, 282 bands, k·p interpolation between the k-points): 7.3 min on 4 vCPUs (Intel Xeon)."]}}